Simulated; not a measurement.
{"formula": "ZnMn2Te4", "space_group": "Fd-3m", "property": "magnetocrystalline anisotropy and orbital moments", "method": {"name": "r²SCAN with spin–orbit coupling, by second variation with a local stand-in for r²SCAN's exchange–correlation kernel in the spins' response", "program": "dft", "known_error": "We haven't tested its orbital moments against measurements."}, "notes": ["Orbital moments are means over a site's atoms, within atomic spheres, in second variation, and positive where parallel to the atom's spin.", "The finest k-mesh has 125 points, with 204 empty bands and a smearing of 0.1 eV.", "The remaining notes are on the crystal's structure and ground state.", "r²SCAN+rVV10 can give a metal moments that are too large, or that the real one lacks, and can choose the wrong order."], "caution": "The crystal's structure or ground state is in some doubt; see the notes after the results.", "values": {"anisotropy_constant_MJ_per_m3": null, "spin_magnetisation_T": 0.5, "orbital_moments_μB": {"spins along a": {"Mn": 0.036, "Te": 0.019}}}, "structure": {"origin_choice": 2, "cell": {"a": 11.463}, "sites": [["Zn", "8a", 0.125, 0.125, 0.125], ["Mn", "16d", 0.5, 0.5, 0.5], ["Te", "32e", 0.2571, 0.2571, 0.2571]], "relaxed_in": "r²SCAN+rVV10", "starting_structure": "a calculated one from the Materials Project"}, "ground_state": {"method": "r²SCAN+rVV10", "program": "dft", "energy_above_hull_meV_per_atom": 38, "magnetic_order": "ferromagnetic"}, "notes_on_the_results": {"notes": ["Spin–orbit coupling is added to the collinear state by second variation. In r²SCAN the spin moments within atomic spheres are Zn 0.04, Mn 4.10, Te −0.10 μB.", "The crystal and its order are cubic, so to second order in the coupling no direction is favoured. The fourth-order constant that is left isn't calculated. In a metal it is usually some hundredths of a MJ/m³, but can be much more where an atom has a large orbital moment.", "The remaining notes are on the crystal's structure and ground state.", "The Mn ions lie on a symmetry axis and, by a rough count from the net moment, may have their d level partly filled, and no run started from a Jahn–Teller distortion that alternates from ion to ion. So r²SCAN+rVV10 could have missed a gap that needs such a distortion, or an order of the orbitals or charges."]}, "run_times": {"this_property": ["r²SCAN single point with force-theorem magnetic anisotropy (14 atoms, 5×5×5 k-mesh, spin-polarised): 29 s on 16 vCPUs (AMD EPYC)."]}}